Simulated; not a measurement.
{"formula": "Sc4HfAg3", "space_group": "P4/mmm", "property": "surface energy and work function", "of": {"face": "(0 0 1)", "terminations": ["Sc, with Ag at 1.80 Å and Sc at 3.61 Å beneath it as cut", "Ag, with Sc at 1.86 Å beneath it as cut"]}, "method": {"name": "r²SCAN on a slab", "program": "dft", "known_error": "In our r²SCAN tests, work functions were 0.2 eV too low on average and up to 0.7 (37 faces of 16 crystals), and five elements' mean surface energies within 21% of measurement; compounds' are untested."}, "notes": ["The surface stress is rough: in our test on one face of a metal, it went from 0.8 to 1.9 N/m with the mesh and the thickness.", "The cut breaks 36.8 Sc–Ag (2.95 Å) and 9.2 Sc–Sc (3.67 Å) bonds per nm², for the two new faces together.", "The slab's two sides differ, so its energy and stress are their means, and any pair of numbers is in the order of the terminations.", "The slab is bare and stoichiometric. A learned potential (PET-OMat) chose its cut and starting positions, from which r²SCAN relaxed it, with its middle held. A reconstruction may have been missed, and no other thickness was tried.", "The values leave out spin–orbit coupling."], "values": {"mean_surface_energy_J_per_m2": 1.33, "work_function_eV": [3.44, 3.99], "mean_tensile_surface_stress_averaged_over_directions_N_per_m": 0.8, "outer_atoms_move_out_from_slab_middle_A": [{"Sc": -0.13}, {"Ag": -0.08}]}, "structure": {"cell": {"a": 3.295, "c": 15.287}, "sites": [["Sc", "2g", 0, 0, 0.1416], ["Sc", "2g", 0, 0, 0.3819], ["Hf", "1c", 0.5, 0.5, 0], ["Ag", "1d", 0.5, 0.5, 0.5], ["Ag", "2h", 0.5, 0.5, 0.2635]], "relaxed_in": "r²SCAN", "starting_structure": "a calculated one from the Alexandria database", "slab": {"atoms": 8, "thickness_A": 15.3, "surface_cell": {"a": 3.3, "b": 3.3, "gamma": 90.0}}}, "ground_state": {"method": "r²SCAN", "program": "dft", "energy_above_hull_meV_per_atom": 36, "magnetic_order": "none"}, "notes_on_the_results": {"notes": ["Another cut of this face gives 1.25 J/m², as the mean of its two sides."]}, "run_times": {"this_property": ["The learned potential PET-OMat, first guess at the structure, which DFT may not use (8 atoms): 11 s on 4 vCPUs (AMD EPYC).", "The learned potential PET-OMat, screening and relaxations of candidate slabs, 3 runs (at most 112 atoms): from 68 s (1 face) to 4.0 min (15 faces) on 16 vCPUs (AMD EPYC), summing to 6.3 min.", "r²SCAN relaxation in a fixed cell, 2 runs (8 atoms, 121 k-points, cell with vacuum): 47 s (3 steps) and 59 s (4 steps) on 4 vCPUs (Intel Xeon).", "r²SCAN relaxation in a fixed cell, 4 runs (cell with vacuum): from 97 s (32 atoms, 33 k-points, 5 steps) to 9.4 min (64 atoms, 22 k-points, 8 steps) on 16 vCPUs (Intel Xeon), summing to 17 min.", "r²SCAN single point, 5 runs (8 atoms): from 37 s (289 k-points, cell with vacuum) to 3.2 min (1,428 k-points) on 4 vCPUs (Intel Xeon), summing to 7.5 min.", "r²SCAN single point, 5 runs: from 42 s (16 atoms, 714 k-points) to 6.3 min (64 atoms, 34 k-points, cell with vacuum) on 16 vCPUs, summing to 12 min.", "Together these used 10 vCPU-hours.", "These runs were for 6 cuts of its faces together."]}}